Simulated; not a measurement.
{"formula": "Rb2BaMgBr6", "space_group": "P2_1/c", "property": "electric field gradients and quadrupole couplings", "method": {"name": "r²SCAN+rVV10", "program": "dft", "known_error": "In our tests on 74 crystals, 83 quadrupole couplings of various elements lay typically 10% from the measured ones, and within 25% four times in five, though small ones can be far off."}, "notes": ["The gradients are for atoms at rest. Vzz is the tensor's principal value of largest size. A coupling is the size of eQVzz/h, for the isotope's tabulated quadrupole moment Q (Stone, IAEA, INDC(NDS)-0833, 2021). A site's number counts its element's sites in the structure's order.", "The remaining notes are on the crystal's structure and ground state.", "The gap of a halide in r²SCAN+rVV10 is typically 25 to 35% too narrow, by our tests."], "values": {"sites": {"Rb": {"Vzz_1e21_V_per_m2": -1.9, "asymmetry": 0.17, "isotope": "87Rb", "quadrupole_coupling_size_MHz": 6.15, "highest_NQR_line_MHz": 3.09}, "Ba": {"Vzz_1e21_V_per_m2": 1.24, "asymmetry": 0.13, "isotope": "137Ba", "quadrupole_coupling_size_MHz": 7.05, "highest_NQR_line_MHz": 3.53}, "Mg": {"Vzz_1e21_V_per_m2": 0.2, "asymmetry": 0.48, "isotope": "25Mg", "quadrupole_coupling_size_MHz": 0.965, "highest_NQR_line_MHz": 0.278}, "Br1": {"Vzz_1e21_V_per_m2": 11.3, "asymmetry": 0.23, "Vzz_axis": "towards a neighbouring Mg", "isotope": "79Br", "quadrupole_coupling_size_MHz": 84.3, "highest_NQR_line_MHz": 42.5}, "Br2": {"Vzz_1e21_V_per_m2": 10.8, "asymmetry": 0.12, "Vzz_axis": "towards a neighbouring Mg", "isotope": "79Br", "quadrupole_coupling_size_MHz": 80.4, "highest_NQR_line_MHz": 40.3}, "Br3": {"Vzz_1e21_V_per_m2": 10.9, "asymmetry": 0.23, "Vzz_axis": "towards a neighbouring Mg", "isotope": "79Br", "quadrupole_coupling_size_MHz": 81.2, "highest_NQR_line_MHz": 41.0}}}, "structure": {"cell": {"a": 7.706, "b": 8.168, "c": 13.531, "beta": 124.03}, "sites": [["Rb", "4e", 0.2798, 0.0764, 0.7535], ["Ba", "2a", 0, 0, 0], ["Mg", "2d", 0.5, 0, 0.5], ["Br", "4e", 0.1758, 0.0225, 0.2731], ["Br", "4e", 0.2607, 0.6752, 0.0478], ["Br", "4e", 0.3821, 0.2181, 0.0513]], "relaxed_in": "r²SCAN+rVV10", "starting_structure": "a calculated one from the Alexandria database"}, "ground_state": {"method": "r²SCAN+rVV10", "program": "dft", "energy_above_hull_meV_per_atom": 50, "magnetic_order": "none"}, "notes_on_the_results": {"notes": ["By Löwdin's projections, Br1's p orbital along the axis of Vzz holds 1.83 electrons, and the two across it 1.91 each on average; Br2's p orbital along the axis of Vzz holds 1.83 electrons, and the two across it 1.91 each on average; Br3's p orbital along the axis of Vzz holds 1.83 electrons, and the two across it 1.91 each on average. These counts move charge from anions to cations, so they compare only between sites with like neighbours, and to about 0.03 electron. In our tests an imbalance of under 0.2 electron followed the gradient poorly."]}, "run_times": {"this_property": ["r²SCAN+rVV10 single point with electric field gradients (20 atoms, 60 k-points): 30 s on 16 vCPUs (Intel Xeon).", "r²SCAN+rVV10 single point (20 atoms, 60 k-points): 36 s on 16 vCPUs (Intel Xeon).", "Together these used 18 vCPU-minutes."]}}